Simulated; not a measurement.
{"formula": "YCu8In3", "space_group": "R3m", "property": "orbital make-up of the electronic states", "method": {"name": "r²SCAN, with Löwdin's projections of the states", "program": "our DFT code", "known_error": "In our tests on 61 crystals, our DFT code and VASP agreed within 0.05 eV on a centre and 1 point on a share nine times in ten, but another choice of orbitals often changes a share by 10 to 60% of itself, and typically moves a centre by 0.1 eV, or by 0.3 for an early metal's d and 0.7 for a metal's p."}, "notes": ["Our DFT code projects the states on free atoms' orbitals, made orthogonal by Löwdin's method, and our own script averages over energy, so counts and shares are approximate.", "A shell's centre is the mean energy of the middle 80% of its filled states, over all its element's atoms, and its marks are the means around their 10% and 90% points. Its count includes its share of the bonds, so a formally empty shell has one too.", "Energies are from the Fermi level, and states are counted down to −12 eV, or −17 for Y 4d, In 5s and In 5p. A shell may have gaps between its marks, so its centre is a mean and needn't be a level. Weight in a distant band can pull a mark far out, and the centre too.", "Densities of states are of both spins, and are converged to about 5%, except beside narrow peaks and in dips. Those at the Fermi level are averaged over about 0.1 eV, so beside a steep edge they take in its tail.", "The rest of the states lies in shells that aren't named, such as most elements' outer s, or in no orbital, as between the atoms. Most metals' empty p shells aren't projected on, so their neighbours' counts and shares take in part of that weight.", "The d shell of Y is wide enough to take in part of the neighbours' states, so its weight in the filled states and at the Fermi level can be too high.", "These states are calculated without spin–orbit coupling, which would split In 5p."], "structure": {"cell": {"a": 5.024, "c": 24.829}, "sites": [["Y", "3a", 0, 0, 0], ["Cu", "3a", 0, 0, 0.1872], ["Cu", "3a", 0, 0, 0.6879], ["Cu", "9b", 0.1657, 0.8343, 0.772], ["Cu", "9b", 0.1675, 0.8325, 0.269], ["In", "3a", 0, 0, 0.3779], ["In", "3a", 0, 0, 0.4997], ["In", "3a", 0, 0, 0.8738]], "relaxed_in": "r²SCAN", "starting_structure": "a calculated one from the Alexandria database"}, "values": {"filled_shells": {"Y 4d": {"electrons_per_atom": 2.4, "centre_eV": -2.84, "lower_mark_eV": -5.9, "upper_mark_eV": -0.4}, "Cu 3d": {"electrons_per_atom": 9.7, "centre_eV": -3.09, "lower_mark_eV": -4.2, "upper_mark_eV": -2.0}, "In 5s": {"electrons_per_atom": 1.2, "centre_eV": -5.91, "lower_mark_eV": -9.1, "upper_mark_eV": -1.4}, "In 5p": {"electrons_per_atom": 2.6, "centre_eV": -3.53, "lower_mark_eV": -7.4, "upper_mark_eV": -0.5}}, "states_at_the_fermi_level_per_eV_per_atom": 0.19, "mean_states_per_eV_per_atom_in_ranges_from_the_fermi_level": {"−1.5 to 0 eV": 0.41, "−0.3 to 0 eV": 0.29, "0 to 0.3 eV": 0.18, "0 to 1.5 eV": 0.26}, "shares_at_the_fermi_level_percent": {"In 5p": 36, "Cu 3d": 22, "Y 4d": 12, "In 5s": 6, "the rest": 24}, "states_at_the_fermi_level_per_eV_per_atom_of_its_element": {"Y 4d": 0.26, "Cu 3d": 0.061, "In 5s": 0.047, "In 5p": 0.27}}, "ground_state": {"method": "r²SCAN", "program": "our DFT code", "energy_above_hull_meV_per_atom": 12, "magnetic_order": "none"}, "notes_on_the_results": {"notes": ["Within 1.5 eV of the Fermi level the density of states, per eV and atom and averaged over about 0.1 eV, is highest (0.57) at −0.40 eV. Within 1.5 eV of the Fermi level it is lowest (0.17) at +0.35 eV."]}, "run_times": {"this_property": ["Our DFT code, r²SCAN single point with density of states (12 atoms, 8×8×8 k-mesh, 15×15×15 k-mesh for the density of states): 76 s on 16 vCPUs (AMD EPYC)."]}}